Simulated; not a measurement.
{"formula": "EuNb2O6", "space_group": "Pnma", "property": "magnetic ordering temperature, exchange couplings and magnons", "method": {"name": "r²SCAN+U (U = 5.4 eV on Eu) linear response, with a classical Monte Carlo", "program": "The DFT code and UppASD 6.0.2", "known_error": "It gave 0.5 to 2.9 times the measured one, and came within a quarter for none."}, "notes": ["The spins are turned slightly, with all the electrons free to relax, and the energy is mapped on E = −Σ J e·e over pairs of unit vectors, so a positive J favours parallel spins.", "The magnons are from linear spin-wave theory without anisotropy.", "The Curie–Weiss temperature is much rougher than an ordering temperature, and can have the wrong sign where couplings compete.", "A coupling's neighbours are the number of such pairs that an atom of its first site has, on average.", "With the same couplings, quantum spins S would have mean-field and Curie–Weiss temperatures (S + 1)/S times as large as these classical ones.", "The model leaves out the spins' dipolar energy, which matters where they order at a few kelvin.", "With a U the couplings and magnons may still be too strong. Classical spins order too low, which can hide that in the temperature.", "The remaining notes are on the crystal's structure and ground state.", "r²SCAN can make the volume of a compound of divalent Eu 5% too small.", "r²SCAN puts europium's filled 4f states too high, so the real gap may be much wider than r²SCAN's.", "r²SCAN can choose the wrong magnetic order, or give one to a crystal that really has none."], "caution": "Some of these results are doubtful; see the notes after them.", "structure": {"cell": {"a": 11.141, "b": 7.622, "c": 5.469}, "sites": [["Eu", "4c", 0.0426, 0.25, 0.0434], ["Nb", "8d", 0.1427, 0.5053, 0.5341], ["O", "4c", 0.1458, 0.25, 0.4574], ["O", "4c", 0.3747, 0.25, 0.1462], ["O", "8d", 0.0252, 0.5387, 0.2748], ["O", "8d", 0.2103, 0.0539, 0.8712]], "relaxed_in": "r²SCAN", "starting_structure": "a calculated one from the Materials Project"}, "values": {"neel_temperature_K": 1.6, "mean_field_temperature_K": 6.6, "curie_weiss_temperature_K": -5.8, "model_keeps_the_order": true, "magnon_bandwidth_meV": 0.5, "fastest_magnon_speed_km_per_s": 0.24, "slowest_magnon_speed_km_per_s": 0.02, "mean_spins_with_what_they_induce_μB": {"Eu": 7.0}, "chief_couplings": [{"pair": "Eu–Eu", "distance_Å": 3.96, "neighbours": 2, "spins": "opposed", "J_meV": -0.85}, {"pair": "Eu–Eu", "distance_Å": 5.47, "neighbours": 2, "spins": "parallel", "J_meV": 0.07}, {"pair": "Eu–Eu", "distance_Å": 6.43, "neighbours": 2, "spins": "opposed", "J_meV": 0.02}, {"pair": "Eu–Eu", "distance_Å": 7.12, "neighbours": 2, "spins": "opposed", "J_meV": 0.04}, {"pair": "Eu–Eu", "distance_Å": 7.62, "neighbours": 2, "spins": "parallel", "J_meV": -0.05}]}, "ground_state": {"method": "r²SCAN", "program": "dft", "energy_above_hull_meV_per_atom": 0, "magnetic_order": "antiferromagnetic"}, "notes_on_the_results": {"notes": ["Europium's couplings are weak, so they can be sensitive to the PAW data, to the U, and to the orbitals on which that acts, which here are orthogonalised pseudo-atomic ones.", "In this calculation it is an insulator, with a gap of 0.55 eV. That is judged on a k-mesh, between whose points so narrow a gap may close.", "All of one atom's couplings add up to: Eu +1.72 meV. In such a sum each counts as positive where it favours this order. The model fades them out between 7 and 14 Å, and each sum is of the faded ones, though the chief couplings are given whole. In the model, parallel spins lie 1.6 meV per spin above this order, with the structure held.", "In the model this order is stable against every small turn, so no spiral, canting or other order lies lower.", "In one direction its order has next to no stiffness, since its layers or chains are hardly coupled or since couplings cancel, and a lone layer or chain of such spins never quite orders. So the Monte Carlo's figure is only an estimate: the temperature at which the order spreads across the finite sample that was simulated, or across one of its layers. Whether and where the real crystal orders would depend on its anisotropy and on quantum fluctuations, which are left out.", "The response is on a k-mesh of 72 points, with a smearing of 0.05 eV.", "The remaining notes are on the crystal's structure and ground state.", "The crystal's relaxation began in space group P2_1/c with 36 atoms in the primitive cell, and ended within 0.03 Å of the higher symmetry of space group Pnma.", "Learned potentials relaxed some other structures of this formula and put them higher, and DFT didn't calculate them, so one may still be lower."]}, "run_times": {"this_property": ["r²SCAN+U single point (36 atoms, 36 k-points, spin-polarised, light settings): 26 s on 16 vCPUs (AMD EPYC).", "r²SCAN+U single point with exchange couplings (36 atoms, 72 k-points, spin-polarised): 33 min on 60 vCPUs (Intel Xeon).", "UppASD, classical Heisenberg Monte Carlo temperature scan with the model's ground state and spin waves (4 spins and 196 couplings per cell, supercells of some thousands of spins): 3.0 min on 2 vCPUs (Intel Xeon).", "UppASD, classical Heisenberg Monte Carlo temperature scan with the model's ground state and spin waves, repeated with runs 16 times as long (4 spins and 196 couplings per cell, supercells of some thousands of spins): 16 min on 4 vCPUs (AMD EPYC).", "Together these used 34 vCPU-hours."]}}